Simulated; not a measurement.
{"formula": "V4GeC2S", "space_group": "P-6m2", "property": "magnetic ground state among collinear orders", "method": {"name": "r²SCAN", "program": "dft", "known_error": "On metals of V to Ni other than oxides and halides in our tests, it told rightly whether a magnet has a net moment or is an antiferromagnet in 82 of 96, made strong magnets' net moments 14% too large on average, and gave moments to 13 of 22 that have no magnetic order. Its competing phases and elements may have used any of our builds. Put on one zero, their energies agreed within 0.13 meV per atom in nine of ten, but about one magnetic run in fifty ended in another state."}, "structure": {"cell": {"a": 3.061, "c": 11.308}, "sites": [["V", "2g", 0, 0, 0.3551], ["V", "2h", "1/3", "2/3", 0.1719], ["Ge", "1a", 0, 0, 0], ["C", "2i", "2/3", "1/3", 0.2604], ["S", "1d", "1/3", "2/3", 0.5]], "relaxed_in": "r²SCAN", "starting_structure": "a calculated one from the Open Quantum Materials Database"}, "values": {"magnetic_order": "none", "kind_of_order_is_decided_in_this_method": true, "net_moment_μB_per_formula_unit": 0.0}, "ground_state": {"method": "r²SCAN", "program": "dft", "energy_above_hull_meV_per_atom": 70}, "notes_on_the_results": {"notes": ["No lower state came from starting with parallel or opposed spins."]}}